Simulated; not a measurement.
{"step": "Al(CH3)F2* → AlF2* + CH3*", "face": "RuAl(100)", "about": "Part of a network of reactions for the thermal atomic layer deposition of RuAl on itself. The slab was cut from the crystal at rev-vdW-DF2's lattice (a = 2.993 Å), and is 8.8 Å thick, with its lowest 57% of atoms held and Al outermost. In rev-vdW-DF2 it had the lowest surface energy of 8 endings of 5 low-index faces that aren't polar, each in its smallest cell, at chemical potentials midway between those of the film's equilibria with its two neighbouring solids. In rev-vdW-DF2's tests of this slab with Cl, CO and an adatom, a finer k-mesh than the energies' moved an energy of adsorption by up to 0.02 eV (0.9%), a wider cell (where the site was the same) by 0.02 eV (0.9%), and more held layers by 0.02 eV (1.2%), where the percentages are of those energies' mean size.", "method": "Plane-wave PAW DFT in our DFT code. rev-vdW-DF2 made the structures and vibrations, from starts that learned potentials proposed, and r²SCAN+rVV10, optB88-vdW and RPBE are single points on those structures. optB88-vdW is close kin to rev-vdW-DF2, so their agreement shows little, and RPBE has no dispersion, so it binds large fragments too weakly. A star marks what is adsorbed. Each fragment is alone in its cell on a clean face, where a film that grows is crowded and rough. Energies are electronic, with no zero-point energy unless they say so. The slab is Al48Ru36, with its lowest 48 atoms held, in a cell of 1.07 nm² by 25 Å, with a dipole correction. Its k-mesh is 2×2 shifted for structures and 3×3 for energies, which are extrapolated from a Gaussian smearing of 0.2 eV. Each energy had a search for lower electronic states. rev-vdW-DF2's also tested for a magnet, and the other methods have spin only where it found one. Wavenumbers are with the slab held still, so by the reduced mass the stretch of a bond to one of its atoms is too low, by up to about half where that atom is much the lighter. Reactants and products are each at their lowest found, and apart, from runs that aren't among those timed here. Free molecules and solids were relaxed in rev-vdW-DF2 too, in cells and meshes of their own, and each method has one cutoff for them and the slab. Atoms count as bonded within 1.22 times the sum of their covalent radii plus 0.1 Å, and hollows of different stacking aren't told apart.", "search": "The learned potential PET-MAD began 18 scans and 40 guesses with the bonds half made, and refined the lowest, which it also tried at 24 other places. Another learned potential climbed from 32 copies of the lowest tops. DFT tried 3 of the lowest paths, and a lower one may exist. Moves between sites and conformers are taken to be faster than the step. One calculator jumped between all these structures, which is the likely cause of any warning on its trajectory's energy.", "known_errors": ["Against 15 barriers of small molecules on Ru, Rh, Ir and NiAl, derived from measurements (three are those of functionals that match molecular beams, one of them RPBE), the mean absolute error was 0.41 eV (46% of the mean size) in rev-vdW-DF2, 0.50 (55%) in r²SCAN+rVV10, 0.35 (39%) in optB88-vdW and 0.16 (18%) in RPBE. On average rev-vdW-DF2 put the 7 from the gas 0.56 eV (77%) too low, the 5 splittings on the surface 0.29 eV (31%) too low and the 3 recombinations 0.28 eV (22%) too high. In rev-vdW-DF2, 29 differences between them of over 0.2 eV (0.87 on average) were 58% off, and 86% had the right sign. So rev-vdW-DF2 missed our pass mark (0.2 eV and 25%, with differences under 50% off and 85% right in sign). RPBE met it. Trends between faces are barely tested. No measured case had a halogen, a precursor or a large ligand, or was on Mo or a silicide.", "In all 26 whole reactions that were checked against tabulated enthalpies (of metal halides, carbonyls and RuO₄), all four methods put the way from the gaseous precursor to the film too far uphill, by a mean 1.6 to 1.9 eV a molecule (47% to 57% of the mean size). Their spread doesn't show this error, and how it's shared among the steps is unknown.", "A random 162 steps were searched again on PET-MAD alone, about three times as hard and from another seed. In rev-vdW-DF2 its top was over 0.1 eV lower (about 14% of a typical barrier) in 24, and that much higher in 11. Only 10 of the lower ones were converged saddles that lead to the products, and those were at most 0.5 eV lower.", "As a test of the program alone, VASP made r²SCAN+rVV10 single points on the same structures for 1099 steps of smaller fragments without spin. Its barriers differed from our DFT code's by a mean 0.004 eV (0.6% of their mean size), and by at most 0.03."], "outcome": "The top is a saddle that was converged on DFT's forces, with a negative curvature along its mode. DFT relaxations from its two sides gave the structures before and after it. Those could stop at 0.05 eV/Å, so either may be a shelf and no true minimum.", "top_above_the_reactants_eV": {"r²SCAN+rVV10": 1.79, "optB88-vdW": 1.46, "RPBE": 1.42}, "top_above_the_free_molecule_eV": {"optB88-vdW": -1.03, "RPBE": -0.33, "signs": "agree"}, "reaction_energy_eV": {"rev-vdW-DF2": 0.83, "r²SCAN+rVV10": 1.25, "optB88-vdW": 0.79, "RPBE": 0.82, "range": "0.46 eV, 50% of their mean size (0.46 eV without RPBE)", "signs": "agree"}, "rates": {"about": "By transition-state theory, at kT/h over the highest in free energy of the top and the two sides, with no tunnelling, diffusion or count of equivalent paths. Where two fragments meet, a constant is per site, and is to be multiplied by both coverages. The adsorbate's atoms vibrate harmonically on a rigid slab, with imaginary modes and those under 50 cm⁻¹ raised to that, which understates the entropy of what is loosely bound.", "°C": [200, 300, 400], "forward": {"rev-vdW-DF2_zero_point_change_to_the_top_eV": -0.02, "rev-vdW-DF2_prefactor_over_the_top_at_300_°C_per_s": "1.1e+13", "log10_rate_constant_per_s": {"rev-vdW-DF2": [-2.5, 0.2, 2.2], "r²SCAN+rVV10": [-5.8, -2.5, -0.2], "optB88-vdW": [-2.3, 0.4, 2.3], "RPBE": [-1.9, 0.7, 2.6], "range": [3.9, 3.2, 2.8], "range_without_RPBE": [3.5, 2.9, 2.5]}}, "backward": {"rev-vdW-DF2_zero_point_change_to_the_top_eV": 0.02, "rev-vdW-DF2_prefactor_over_the_top_at_300_°C_per_s": "1.4e+12", "log10_rate_constant_per_s": {"rev-vdW-DF2": [5.0, 6.2, 7.1], "r²SCAN+rVV10": [6.2, 7.2, 7.9], "optB88-vdW": [4.7, 6.0, 6.9], "RPBE": [5.5, 6.6, 7.4], "range": [1.5, 1.2, 1.0], "range_without_RPBE": [1.5, 1.2, 1.0]}}, "from_the_gas": {"about": "Of an ideal gas that is trapped at every collision, and then either leaves or takes this step, on 15 sites a nm².", "collisions_per_site_and_s_at_10_Pa": [9000.0, 8200.0, 7600.0], "log10_chance_per_collision": {"rev-vdW-DF2": [0.0, 0.0, 0.0], "r²SCAN+rVV10": [0.0, 0.0, 0.0], "optB88-vdW": [0.0, 0.0, 0.0], "RPBE": [-2.0, -2.4, -2.7], "range": [2.0, 2.4, 2.7], "range_without_RPBE": [0.0, 0.0, 0.0]}}}, "in_rev-vdW-DF2": {"apart": {"Al(CH3)F2*": "Al to 4 Al and 1 Ru; F to 1 Al (×2)", "AlF2*": "Al to 4 Al; F to 1 Al (×2)", "CH3*": "C to 1 Al"}, "along_the_path": {"before": {"eV_against_the_top_on_the_structures_mesh": -0.99, "parting_Al1–C2_Å": 2.07, "bonded": "Al to 4 Al and 1 Ru; C to 1 Al; F to 1 Al"}, "top": {"eV_against_the_top_on_the_structures_mesh": 0.0, "parting_Al1–C2_Å": 3.11, "bonded": "Al to 3 Al; C to 1 Al; F to 1 Al"}, "after": {"eV_against_the_top_on_the_structures_mesh": -0.24, "parting_Al1–C2_Å": 3.68, "bonded": "Al to 2 Al; C to 1 Al; F to 1 Al"}}, "at_the_top": {"bonds_to_the_slab_Å": {"Al1–Al(s)": [2.5, 2.84, 3.14], "C2–Al(s)": [2.02], "F6–Al(s)": [1.89]}, "own_bonds_Å": {"C2–H3": 1.1, "C2–H4": 1.1, "C2–H5": 1.1, "Al1–F6": 1.82, "Al1–F7": 1.67}, "bader_charge_e": -1.54, "bader_charges_e": {"Al1": 1.09, "C2": -0.73, "H3": -0.04, "H4": -0.01, "H5": -0.0, "F6": -0.97, "F7": -0.88}, "work_function_eV": {"clean": 3.36, "with_it": 4.45}, "largest_move_of_a_slab_atom_Å": 0.34, "wavenumbers_cm-1": "82i 64 96 112 135 146 172 198 225 341 448 488 606 622 790 1181 1396 1410 2908 2970 2998", "structure_Å": "Al1 0.00 0.00 2.01; C2 2.99 0.81 2.33; H3 4.07 0.99 2.46; H4 2.78 -0.12 2.89; H5 2.47 1.63 2.85; F6 0.86 -1.61 1.98; F7 0.19 0.70 3.51; Al(s) -1.64 -0.12 0.13; Al(s) 0.11 2.41 0.00; Al(s) 1.01 -1.87 0.12; Al(s) 2.70 0.73 0.33"}}, "notes": ["No barrier was sought between the gas and its adsorbed state."], "run_times": ["a search for a fragment's poses with the learned potential PET-MAD (91 atoms): 531 s on 16 vCPUs (AMD EPYC).", "a search for a step's saddles with the learned potential PET-MAD (91 atoms): 1,093 s on 16 vCPUs (AMD EPYC).", "rev-vdW-DF2 search for a saddle and its ends in our DFT code, with the learned potential PET-MAD choosing the steps, 2 runs (91 atoms): 316 to 930 s each on 16 vCPUs (AMD EPYC).", "rev-vdW-DF2 relaxation of a slab in our DFT code (84 atoms): 28 s on 16 vCPUs (AMD EPYC).", "rev-vdW-DF2 single point on a slab in our DFT code, with a search for lower electronic states, 3 runs (84 to 91 atoms): 19 to 707 s each on 16 vCPUs (AMD EPYC, Intel Xeon).", "r²SCAN+rVV10 single point on a slab in our DFT code, with a search for lower electronic states, 2 runs (84 to 91 atoms): 89 to 291 s each on 16 vCPUs (AMD EPYC, Intel Xeon).", "optB88-vdW single point on a slab in our DFT code, with a search for lower electronic states, 2 runs (84 to 91 atoms): 42 to 110 s each on 16 vCPUs (AMD EPYC, Intel Xeon).", "RPBE single point on a slab in our DFT code, with a search for lower electronic states, 2 runs (84 to 91 atoms): 21 to 34 s each on 16 vCPUs (AMD EPYC).", "searches for saddles and their ends with a learned potential, and not DFT (91 atoms): 10 s on one shared H100.", "rev-vdW-DF2 force constants of an adsorbate by finite differences in our DFT code, 2 runs (91 atoms): 552 to 563 s each on 16 vCPUs (Intel Xeon)."]}